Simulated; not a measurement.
{"formula": "CaV4O9", "space_group": "P4/n", "property": "band gap", "method": {"name": "HSE06, without phonons or spin–orbit coupling", "program": "dft", "known_error": "In our tests on seven magnetic oxides of Ti or V, HSE06's gap was 0.9 to 2.2 eV wider than the measured one."}, "notes": ["Whether the gap is direct is judged in the zone of the magnetic cell, which is twice as large as the crystal's primitive cell and folds its bands.", "Excitations within a partly filled d shell can absorb light far below this gap.", "The remaining notes are on the crystal's structure and ground state.", "r²SCAN+U can choose the wrong magnetic order, or give one to a crystal that really has none.", "A U can give moments to a compound with one d electron that really has none, as it does the metal SrVO₃, and VO₂, whose ions really pair."], "caution": "The crystal's structure or ground state is in some doubt; see the notes after the results.", "values": {"band_gap_eV": 3.98, "gap_type": "direct", "least_direct_gap_eV": 3.98, "sizes_of_the_largest_moments_within_atomic_spheres_μB": {"V": 0.7}}, "structure": {"origin_choice": 2, "cell": {"a": 8.303, "c": 5.007}, "sites": [["Ca", "2c", 0.25, 0.25, 0.3361], ["V", "8g", 0.0367, 0.6589, 0.1306], ["O", "2a", 0.25, 0.75, 0], ["O", "8g", 0.0002, 0.3227, 0.5552], ["O", "8g", 0.0434, 0.1431, 0.0334]], "relaxed_in": "r²SCAN+U (U = 1 eV on V)", "starting_structure": "a measured one from the Crystallography Open Database"}, "ground_state": {"method": "r²SCAN+U", "program": "dft", "energy_above_hull_meV_per_atom": 6, "band_gap_eV": 2.33, "magnetic_order": "antiferromagnetic", "kind_of_order_is_decided_in_this_method": false}, "notes_on_the_results": {"notes": ["The remaining notes are on the crystal's structure and ground state.", "Learned potentials relaxed some other structures of this formula and put them higher, and DFT didn't calculate them, so one may still be lower.", "The magnetic order is undecided, since the lowest states are too close to rank with confidence."]}, "run_times": {"this_property": ["HSE06 single point with band energies (56 atoms, 8 k-points, bands at 2 k-points, spin-polarised): 8.1 min on 32 vCPUs (Intel Xeon)."]}}